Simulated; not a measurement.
{"formula": "Sc2Ir5P2", "space_group": "P4/mmm", "property": "phonon-limited electrical resistivity", "method": {"name": "Harmonic phonons and their coupling to the electrons by linear response in r²SCAN, without spin–orbit coupling, and then the Boltzmann equation, whose result our own script scales to the converged plasma energy", "program": "dft", "known_error": "In our tests it gave 0.35 to 1.6 times the measured resistivities of 37 compounds, and typically 0.85 times."}, "notes": ["The mesh of phonons stands for a supercell 11 Å wide. The electrons' smearing of 0.4 eV, with which the phonons were calculated, can hide a weak charge-density wave. For the sums over the Fermi surface, the phonons and their coupling were interpolated onto a much denser mesh.", "The resistivity that is given without an axis is the inverse of the conductivity's mean over directions, the mean free path is a mean too, and the plasma energy a root mean square.", "Spin–orbit coupling is left out, which may matter with Ir.", "In our tests on 20 superconductors, λ in r²SCAN was typically 1.5 times the value inferred from experiment."], "caution": "Some of these results are doubtful; see the notes after them.", "values": {"resistivity_300K_microohm_cm": 24, "resistivity_by_axis_300K_microohm_cm": {"a": 21, "c": 32}, "resistivity_rise_300K_percent_per_K": 0.38, "resistivity_77K_microohm_cm": 3.5, "resistivity_of_8nm_wire_along_best_of_three_axes_300K_microohm_cm": 42, "current_weighted_mean_free_path_300K_nm": 9.2, "drude_lifetime_300K_fs": 18, "electronic_thermal_conductivity_by_wiedemann_franz_300K_W_per_m_K": 30, "plasma_energy_eV": 3.4, "plasma_energy_by_axis_eV": {"a": 3.6, "c": 2.9}, "root_mean_square_fermi_speed_1e6_m_per_s": 0.46, "states_of_both_spins_at_fermi_level_per_eV_per_atom": 0.31, "electron_phonon_coupling_lambda": 0.24, "transport_electron_phonon_coupling": 0.24, "phonon_energy_below_which_half_of_the_transport_coupling_lies_meV": 16, "phonon_energy_below_which_half_of_the_resistivity_at_77K_lies_meV": 15}, "structure": {"cell": {"a": 4.006, "c": 8.431}, "sites": [["Sc", "1a", 0, 0, 0], ["Sc", "1b", 0, 0, 0.5], ["Ir", "1c", 0.5, 0.5, 0], ["Ir", "4i", 0, 0.5, 0.2374], ["P", "2h", 0.5, 0.5, 0.3689]], "relaxed_in": "r²SCAN", "starting_structure": "a calculated one from the Alexandria database"}, "ground_state": {"method": "r²SCAN", "program": "dft", "energy_above_hull_meV_per_atom": 0, "magnetic_order": "none"}, "notes_on_the_results": {"notes": ["In μΩ cm, the resistivity is 1207 times the transport coupling, λ_tr, over the square of the plasma energy in eV, times 0.93 for how fully 300 K excites the phonons, and times 1.02 for the rest: the current favours the states that scatter least, and the bands change within kT of the Fermi level. The rise with temperature and the value at 77 K are by Ziman's formula, which at 77 K lay 10 to 80% above the full Boltzmann equation in our tests.", "The wire is a square one along a, the best of three directions at right angles, whose walls scatter every electron diffusely. Wires in other directions may differ: in our two tests on cubic metals, they gave up to 7% more in NiAl, and about twice as much in ReO₃.", "The mean free path isn't scaled to the converged plasma energy, and its convergence with the mesh for the Fermi surface wasn't checked. With an eighth of the points on the mesh for the Fermi surface, the resistivity comes out within 1%, and the wire's differs by 1%. The full mesh's density of states is within 3% of the converged one. The phonons' own mesh wasn't refined. At q = (0, 0, 0.5), q = (0.5, 0, 0.5) and q = (0.5, 0.5, 0.5) in the reciprocal axes of the cell that is given, where a distortion would double the primitive cell, the phonons are merely interpolated, so an instability there could be missed."]}, "run_times": {"this_property": ["r²SCAN single point, 2 runs (9 atoms): 5 s (64 k-points) and 15 s (648 k-points) on 4 vCPUs (Intel Xeon).", "r²SCAN relaxation (9 atoms, 294 k-points, 4 steps): 13 s on 4 vCPUs (Intel Xeon).", "r²SCAN DFPT electron–phonon coupling with its ground state, Boltzmann resistivity and Eliashberg equations (9 atoms, 216 k-points, 8-point q-mesh, 4,096-point fine k- and q-mesh): 16 min on 60 vCPUs (Intel Xeon).", "Together these used 16 vCPU-hours."]}}